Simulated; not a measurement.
{"material": "Two layers of WSSe (S–W–Se from the bottom), parallel", "series": ["One layer on WSSe (S–W–Se from the bottom), parallel, on a common lattice: the upper layer changes", "WSSe (S–W–Se from the bottom) on one layer, parallel, on a common lattice: the lower layer changes"], "method": "Plane-wave PAW DFT in VASP, with static nuclei and a dipole correction, for a free-standing stack. It's relaxed in r²SCAN+rVV10 at 380 eV and 12×12 k-points, and again in each of rev-vdW-DF2, optB86b-vdW and LDA, on that method's own lattice. The lattice is the lone layer's. HSE06-D3(BJ) gives single points on the r²SCAN+rVV10 structures, at 350 eV and 9×9 k-points. Levels are generalised Kohn–Sham ones, on the mesh and the lines of symmetry, or for HSE06 on its mesh and at the main method's edges and valleys. Spin–orbit coupling is left out unless it's named, and starts with spin were tried in r²SCAN+rVV10. Each layer's type of structure is assumed, and it may never have been made in that form. The whole upper layer is shifted along the cell's long diagonal, and at each shift only its mean place in the plane is held. Each stacking keeps its symmetry, which in the hollows is threefold. Barriers and stresses are read from a Fourier series through those energies and slopes. Real bilayers switch by moving their walls, so the barrier gives no coercive field. The FFT grids are set by hand, so that compared runs share them, and VASP warns wherever one is under its accurate size.", "definitions": "In the eclipsed stacking the facing anions lie over each other, and the hollow ones are a third and two thirds of the cell's long diagonal from it. A stacking's letters are its planes' sites from the bottom, with capitals for the anions and a space between layers. Two layers are parallel if the sites run the same way from the first plane of each to its second. The binding energy is against the layers alone on the same lattice, per area of one interface, and a spacing is between the facing planes of atoms. The potential's step is the electrostatic potential in the vacuum above less that below, and so is positive where the dipole points up. An electron's vacuum level is that much higher below than above. The polarisation is the dipole per area, which is ε₀ times the step. The moved electrons are those that cross the middle of a gap as the layers are put together.", "known_errors": ["Against measurements, r²SCAN+rVV10's mean absolute error, as a share of their mean, is 16% for the steps of BN's and four dichalcogenides' parallel stacks of 2 to 6 layers (chiefly Wang et al., arXiv:2108.07659, and Cao et al., arXiv:2407.20303; 14 values, mostly too low; 18% in changes between like cases, with 13 of 16 the right way; mark met); 2.8% for a BN bilayer's steps up to 1.7 GPa (arXiv:2609.30491; 5 values, mostly too high; 13% in changes between like cases, with 10 of 10 the right way; mark met); 6% for the splittings at K between the layers of WSe₂ (2 values; 36% in changes between like cases, with 1 of 1 the right way; mark met); 7% for bilayers' shear modes (10 values, mostly too low; 29% in changes between like cases, with 4 of 4 the right way; mark met); 6% for their breathing modes (7 values, mostly too low; 48% in changes between like cases, with 5 of 5 the right way; mark met); 51% for a shear wall's width in WS₂ (Weston et al., arXiv:1911.12664, who don't define it; 1 value, too high; mark missed); 0.3% for hexagonal layers' lattice constants, against their bulk crystals' (11 values, mostly too high; 2.2% in changes between like cases, with 53 of 53 the right way; mark met); 1.6% for the distances between layers' middles, against their bulk crystals' (13 values, mostly too high; 3.4% in changes between like cases, with 67 of 67 the right way; mark met). The marks are our own, and were set beforehand.", "Barriers and binding energies weren't checked against measurements. In an early sample of these bilayers, the bridge's energy differs from the RPA's by 6% (40 cases, and 30% at worst) in r²SCAN+rVV10, and by 77% (40 cases, mostly above, and 124% at worst) in HSE06-D3(BJ). Neither the RPA nor HSE06-D3(BJ) has its own spacings, on which that energy depends steeply.", "The LDA has no long-range dispersion. Its binding energies in an early sample of bilayers differ from r²SCAN+rVV10's by 34% (144 cases, mostly below, and 50% at worst).", "In an early sample, Quantum ESPRESSO differs from VASP by 7% (47 cases, mostly below, and at worst −9.9 against +1.9 mV) in the step, and 11% (56 cases, mostly below, and 18% at worst) in the bridge's energy. Each such percentage is the sum of the differences' sizes over the sum of the values'. A later case can differ by more than the sample's worst.", "A Janus layer's own step differs between the codes through Quantum ESPRESSO's potentials, which were made for PBE. In one MoSSe layer its step is 11% under VASP's with PseudoDojo's and 5% over with SG15's, while harder potentials move VASP's by under 2%.", "Band edges and gaps weren't checked against measurements. These methods' gaps, HSE06's included, are usually under a free layer's quasiparticle gap."], "layers_from_the_bottom": [{"layer": "WSSe (S–W–Se from the bottom)", "structure": "trigonal prismatic (H)", "r²SCAN+rVV10": {"own_lattice_constant_A": 3.237, "strain_percent": 0.0, "size_of_its_own_step_V": 0.716}}], "symmetry": "The two hollow stackings aren't related by symmetry, so they can differ in energy, and their dipoles needn't be opposite.", "lattice_constant_A": {"r²SCAN+rVV10": 3.237, "rev-vdW-DF2": 3.234, "optB86b-vdW": 3.232, "LDA": 3.191}, "binding_energy_in_the_lower_hollow_meV_per_A2": {"r²SCAN+rVV10": 21.8, "LDA": 12.99}, "stackings": {"first hollow": {"sites": "AbA BcB", "spacing_A": {"r²SCAN+rVV10": 3.189, "rev-vdW-DF2": 3.09, "optB86b-vdW": 3.107, "LDA": 2.972}, "potential's_step_mV": {"r²SCAN+rVV10": 1312.9, "rev-vdW-DF2": 1302.7, "optB86b-vdW": 1316.1, "LDA": 1222.0, "HSE06-D3(BJ)": 1393.6}, "upward_force_left_on_the_upper_layer_eV_per_A_per_cell": {"HSE06-D3(BJ)": -0.153}, "electrons_moved_up_1e12_per_cm2": {"r²SCAN+rVV10": [3.73]}, "shear_mode_of_rigid_layers_per_cm": {"r²SCAN+rVV10": 15.8, "rev-vdW-DF2": 17.1, "optB86b-vdW": 16.7, "LDA": 19.2}, "breathing_mode_of_rigid_layers_per_cm": {"r²SCAN+rVV10": 26.6, "rev-vdW-DF2": 27.7, "optB86b-vdW": 27.2, "LDA": 28.0}, "gap_eV": {"r²SCAN+rVV10": 1.103, "rev-vdW-DF2": 1.081, "rev-vdW-DF2 with spin–orbit coupling": 0.848, "optB86b-vdW": 1.093, "LDA": 1.082, "HSE06": 1.452}, "valence_and_conduction_edges_against_the_vacuum_above_eV": {"r²SCAN+rVV10": [-4.572, -3.469], "rev-vdW-DF2": [-4.616, -3.535], "rev-vdW-DF2 with spin–orbit coupling": [-4.496, -3.649], "optB86b-vdW": [-4.57, -3.476], "LDA": [-4.645, -3.564], "HSE06": [-4.716, -3.264]}, "their_places": {"r²SCAN+rVV10": ["Γ, with 80% and 20% on the layers from the bottom", "K, with 0% and 100% on the layers from the bottom"], "rev-vdW-DF2 with spin–orbit coupling": ["K, with 100% and 0% on the layers from the bottom", "0.55 of the way from Γ to K, with 10% and 90% on the layers from the bottom"], "HSE06": ["Γ, with 81% and 19% on the layers from the bottom", "K, with 0% and 100% on the layers from the bottom"]}}, "second hollow": {"sites": "AbA CaC", "energy_over_the_first_hollow_meV_per_cell": {"r²SCAN+rVV10": 5.41, "optB86b-vdW": 6.95, "LDA": 9.53, "HSE06-D3(BJ)": 10.98}, "spacing_A": {"r²SCAN+rVV10": 3.232, "rev-vdW-DF2": 3.139, "optB86b-vdW": 3.159, "LDA": 3.041}, "potential's_step_mV": {"r²SCAN+rVV10": 1415.6, "rev-vdW-DF2": 1420.2, "optB86b-vdW": 1427.1, "LDA": 1372.6, "HSE06-D3(BJ)": 1488.1}, "upward_force_left_on_the_upper_layer_eV_per_A_per_cell": {"HSE06-D3(BJ)": -0.15}, "electrons_moved_up_1e12_per_cm2": {"r²SCAN+rVV10": [0.59]}, "shear_mode_of_rigid_layers_per_cm": {"r²SCAN+rVV10": 14.1, "rev-vdW-DF2": 15.0, "optB86b-vdW": 14.6, "LDA": 16.3}, "breathing_mode_of_rigid_layers_per_cm": {"r²SCAN+rVV10": 26.4, "rev-vdW-DF2": 27.4, "optB86b-vdW": 26.8, "LDA": 27.0}, "gap_eV": {"r²SCAN+rVV10": 1.035, "rev-vdW-DF2": 0.995, "rev-vdW-DF2 with spin–orbit coupling": 0.707, "optB86b-vdW": 1.013, "LDA": 1.001, "HSE06": 1.391}, "valence_and_conduction_edges_against_the_vacuum_above_eV": {"r²SCAN+rVV10": [-4.501, -3.465], "rev-vdW-DF2": [-4.54, -3.545], "rev-vdW-DF2 with spin–orbit coupling": [-4.369, -3.662], "optB86b-vdW": [-4.498, -3.485], "LDA": [-4.574, -3.572], "HSE06": [-4.651, -3.26]}, "their_places": {"r²SCAN+rVV10": ["Γ, with 84% and 16% on the layers from the bottom", "K, with 0% and 100% on the layers from the bottom"], "rev-vdW-DF2 with spin–orbit coupling": ["K, with 99% and 1% on the layers from the bottom", "0.55 of the way from Γ to K, with 7% and 93% on the layers from the bottom"], "HSE06": ["Γ, with 85% and 15% on the layers from the bottom", "K, with 0% and 100% on the layers from the bottom"]}}, "bridge": {"sites": "midway between the hollows", "energy_over_the_first_hollow_meV_per_cell": {"r²SCAN+rVV10": 16.71, "LDA": 22.77, "HSE06-D3(BJ)": 32.07}, "spacing_A": {"r²SCAN+rVV10": 3.311, "LDA": 3.148}, "potential's_step_mV": {"r²SCAN+rVV10": 1369.8, "LDA": 1308.1, "HSE06-D3(BJ)": 1446.5}, "upward_force_left_on_the_upper_layer_eV_per_A_per_cell": {"HSE06-D3(BJ)": -0.141}}, "eclipsed": {"sites": "AbA AbA", "energy_over_the_first_hollow_meV_per_cell": {"r²SCAN+rVV10": 69.83, "optB86b-vdW": 71.63, "LDA": 70.86, "HSE06-D3(BJ)": 135.07}, "spacing_A": {"r²SCAN+rVV10": 3.79, "rev-vdW-DF2": 3.712, "optB86b-vdW": 3.718, "LDA": 3.731}, "potential's_step_mV": {"r²SCAN+rVV10": 1389.4, "rev-vdW-DF2": 1392.7, "optB86b-vdW": 1403.8, "LDA": 1341.0, "HSE06-D3(BJ)": 1464.6}, "upward_force_left_on_the_upper_layer_eV_per_A_per_cell": {"HSE06-D3(BJ)": -0.117}}}, "sliding_between_the_hollows": {"change_in_the_step_from_the_first_to_the_second_mV": {"r²SCAN+rVV10": 102.7, "rev-vdW-DF2": 117.5, "optB86b-vdW": 111.1, "LDA": 150.6, "HSE06-D3(BJ)": 94.5}, "half_the_change_in_polarisation_pC_per_m": {"r²SCAN+rVV10": 0.455, "rev-vdW-DF2": 0.52, "optB86b-vdW": 0.492, "LDA": 0.667, "HSE06-D3(BJ)": 0.418}, "methods_agree_on_that_change's_sign": "yes", "methods_agree_on_the_lower_hollow": "yes", "barrier_from_the_lower_hollow_meV_per_cell": {"r²SCAN+rVV10": 16.8, "LDA": 22.95}, "barrier_from_the_lower_hollow_meV_per_A2": {"r²SCAN+rVV10": 1.851, "LDA": 2.603}, "barrier_from_the_higher_hollow_meV_per_cell": {"r²SCAN+rVV10": 11.38, "LDA": 13.42}, "largest_shear_stress_out_of_the_lower_hollow_MPa": {"r²SCAN+rVV10": 477.0, "optB86b-vdW": 532.0, "LDA": 687.0}}, "r²SCAN+rVV10_along_the_long_diagonal": {"shift_from_the_eclipsed_stacking_A": [0.0, 0.934, 1.869, 2.336, 2.803, 3.27, 3.737, 4.672], "energy_meV_per_cell": [69.83, 44.37, 0.0, 8.98, 16.71, 12.3, 5.41, 45.07], "spacing_A": [3.79, 3.542, 3.189, 3.254, 3.311, 3.28, 3.232, 3.548], "potential's_step_mV": [1389.4, 1370.2, 1312.9, 1334.9, 1369.8, 1400.4, 1415.6, 1387.1]}, "r²SCAN+rVV10_structure_in_the_first_hollow": {"cell_A": [[2.803, -1.6183, 0.0], [2.803, 1.6183, 0.0], [0.0, 0.0, 24.0]], "fractional_positions": {"S": "0.0000 0.0000 0.2989; 0.3333 0.3333 0.5664", "W": "0.3333 0.3333 0.3627; 0.6667 0.6667 0.6303", "Se": "0.0000 0.0000 0.4336; 0.3333 0.3333 0.7011"}}, "run_times": ["r²SCAN+rVV10 relaxation in VASP, 6 runs (3 to 6 atoms): 49 to 257 s each on 8 vCPUs (AMD EPYC, Intel Xeon).", "r²SCAN+rVV10 relaxation in VASP, 6 runs (6 atoms): 224 to 353 s each on 16 vCPUs (AMD EPYC).", "r²SCAN+rVV10 single point and bands in VASP, 2 runs (6 atoms): 100 to 226 s each on 16 vCPUs (AMD EPYC).", "r²SCAN+rVV10 single points in VASP, 2 runs (6 atoms): 545 to 848 s each on 8 vCPUs (AMD EPYC).", "rev-vdW-DF2 relaxation in VASP, 10 runs (3 to 6 atoms): 37 to 413 s each on 8 vCPUs (AMD EPYC, Intel Xeon).", "rev-vdW-DF2 single point and bands in VASP, 2 runs (6 atoms): 101 to 108 s each on 8 vCPUs (AMD EPYC).", "rev-vdW-DF2 single point and bands with spin–orbit coupling in VASP, 2 runs (6 atoms): 356 to 375 s each on 16 vCPUs (AMD EPYC).", "rev-vdW-DF2 single points in VASP, 2 runs (6 atoms): 222 to 393 s each on 8 vCPUs (AMD EPYC, Intel Xeon).", "optB86b-vdW relaxation in VASP, 10 runs (3 to 6 atoms): 33 to 372 s each on 8 vCPUs (AMD EPYC, Intel Xeon).", "optB86b-vdW single point and bands in VASP, 2 runs (6 atoms): 78 to 136 s each on 8 vCPUs (AMD EPYC).", "optB86b-vdW single points in VASP, 2 runs (6 atoms): 205 to 298 s each on 8 vCPUs (AMD EPYC).", "LDA relaxation in VASP, 10 runs (3 to 6 atoms): 24 to 284 s each on 8 vCPUs (AMD EPYC, Intel Xeon).", "LDA single point and bands in VASP, 2 runs (6 atoms): 71 to 152 s each on 8 vCPUs (AMD EPYC).", "LDA single points in VASP, 2 runs (6 atoms): 126 to 251 s each on 8 vCPUs (Intel Xeon).", "HSE06-D3(BJ) single point in VASP, 4 runs (6 atoms): 650 to 1,163 s each on 32 vCPUs (AMD EPYC).", "r²SCAN+rVV10 single points with spin in VASP, 2 runs (6 atoms): 570 to 605 s each on 8 vCPUs (AMD EPYC).", "r²SCAN+rVV10 single points of the layers, together and alone, in VASP, 2 runs (6 atoms): 199 to 247 s each on 8 vCPUs (AMD EPYC)."]}